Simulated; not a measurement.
{"formula": "CdGaCl5", "space_group": "C2/c", "property": "spin–orbit splittings at the band edges", "method": {"name": "r²SCAN with spin–orbit coupling", "program": "dft", "known_error": "In our tests on 11 semiconductors with no atom heavier than tellurium, r²SCAN's split-off energies were typically 5% under the measured ones (in Carrier and Wei, arXiv:cond-mat/0403409), while its gaps are usually too narrow, and its spin splittings have had only one test against measurement (Sakano et al., arXiv:1205.3005)."}, "notes": ["The bands, and so the gap, were made self-consistent with spin–orbit coupling, with no atom moved.", "The crystal has an inversion, which with time reversal keeps every level twofold, so no band's spins are split.", "The remaining notes are on the crystal's structure and ground state.", "The gap of a halide in r²SCAN+rVV10 is typically 25 to 35% too narrow, by our tests."], "values": {"r²SCAN_gap_without_the_coupling_eV": 3.36, "r²SCAN_gap_with_the_coupling_eV": 3.36, "valence_top_at": "Γ", "conduction_bottom_at": "Γ", "valence_spin_splitting_meV": 0, "valence_spin_splitting_coefficient_α_eV_Å": 0, "conduction_spin_splitting_meV": 0, "conduction_spin_splitting_coefficient_α_eV_Å": 0}, "structure": {"cell": {"a": 9.785, "b": 9.332, "c": 9.459, "beta": 117.84}, "sites": [["Cd", "4a", 0, 0, 0], ["Ga", "4e", 0, 0.4108, 0.25], ["Cl", "4e", 0, 0.9124, 0.25], ["Cl", "8f", 0.0247, 0.2864, 0.4557], ["Cl", "8f", 0.1972, 0.4419, 0.8374]], "relaxed_in": "r²SCAN+rVV10", "starting_structure": "a calculated one from the Alexandria database"}, "ground_state": {"method": "r²SCAN+rVV10", "program": "dft", "energy_above_hull_meV_per_atom": 52, "magnetic_order": "none"}, "notes_on_the_results": {"notes": ["Without the coupling, neither edge is a threefold level that lies clear of the other bands, so no split-off energy is given."]}, "run_times": {"this_property": ["r²SCAN single point (14 atoms, 30 k-points): 10 s on 4 vCPUs (Intel Xeon).", "r²SCAN single point (14 atoms, 128 k-points): 12 s on 16 vCPUs (Intel Xeon).", "r²SCAN single point with band energies (14 atoms, 30 k-points, bands at 72 k-points): 13 s on 16 vCPUs (Intel Xeon).", "r²SCAN single point with band energies (14 atoms, 30 k-points, bands at 5 k-points): 12 s on 4 vCPUs (Intel Xeon).", "r²SCAN+SOC single point with band energies (14 atoms, 30 k-points, with a search for the band edges over many further k-points): 16 s on 16 vCPUs (Intel Xeon).", "Together these used 12 vCPU-minutes."]}}